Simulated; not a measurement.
{"formula": "MgCo2Mn4O12", "space_group": "C2", "property": "one free layer's structure and bands, and the energy to peel it off the crystal", "method": {"name": "r²SCAN+U+rVV10 (U = 2.3 eV on Co and 1.7 eV on Mn), with HSE06 for the gap that is marked so", "program": "dft", "known_error": "Layers with moments or a Hubbard U are all but untested against measurement, and in our tests of r²SCAN+rVV10 on others its exfoliation energies lay within the wide scatter of measurements for three crystals and 35% under the one measurement for a fourth, the gaps of 11 monolayers were on average a fifth narrower than tunnelling spectra give on a substrate (which itself narrows them), and the ionisation energies of three dichalcogenides were within 0.15 eV of the usual values on a substrate, so that with the narrow gaps their affinities came out 0.4 to 0.6 eV too large, while wide-gap BN's ionisation energy was 1.5 eV too small. Those tests were all without HSE06."}, "notes": ["Here k is in the reciprocal vectors of the layer's cell.", "The layer's gap and levels depend on the Hubbard U, and on the program: in our tests on three such layers, two programs' gaps differed by 0.03 to 0.5 eV.", "The layer's values leave out spin–orbit coupling.", "The free layer keeps the order of spins that it has within the crystal, and no other was tried.", "The shortest contact between the crystal's layers is O–O.", "The layer was relaxed with about 14 Å of vacuum between its images, keeping its symmetry, and wasn't tested for distortions or unstable vibrations. Its cell is converged to about 0.3% by its stress, with any steps made between relaxations in fixed cells.", "The space group and the ground state are the bulk crystal's, as are the sizes of the errors in the later notes, though their warnings about the method hold for the layer too.", "The remaining notes are on the crystal's structure and ground state.", "In our tests on oxides, the gap in r²SCAN with a U missed measured ones by 0.5 eV on average, and was about as often too wide as too narrow.", "r²SCAN+U+rVV10 can choose the wrong magnetic order, or give one to a crystal that really has none."], "caution": "Some of these results are doubtful; see the notes after them.", "structure": {"free_layer": {"layer_group_in_its_standard_setting": "c211", "cell": {"a": 4.878, "b": 4.88, "gamma": 119.99}, "columns": ["element", "x", "y", "height_Å", "moment_within_its_sphere_μB"], "atoms": [["Mg", 0.0028, 0.0, 0.0, 0.0], ["Co", 0.6828, 0.6836, -2.477, 0.05], ["Co", 0.9993, 0.3164, 2.477, 0.05], ["Mn", 0.3537, 0.0192, -2.517, 2.62], ["Mn", 0.0184, 0.3541, -2.516, 2.62], ["Mn", 0.6643, 0.6459, 2.516, 2.62], ["Mn", 0.3345, 0.9808, 2.517, 2.62], ["O", 0.0184, 0.0191, -3.441, -0.07], ["O", 0.3501, 0.6849, -3.441, -0.01], ["O", 0.6842, 0.3509, -3.441, -0.01], ["O", 0.0203, 0.6962, -1.461, 0.0], ["O", 0.6957, 0.021, -1.461, 0.0], ["O", 0.3369, 0.3376, -1.457, -0.01], ["O", 0.9993, 0.6624, 1.457, -0.01], ["O", 0.3241, 0.3038, 1.461, 0.0], ["O", 0.6747, 0.979, 1.461, 0.0], ["O", 0.3333, 0.6491, 3.441, -0.01], ["O", 0.6652, 0.3151, 3.441, -0.01], ["O", 0.9992, 0.9809, 3.441, -0.07]], "relaxed_in": "r²SCAN+U+rVV10 (U = 2.3 eV on Co and 1.7 eV on Mn)"}, "bulk_crystal": {"cell": {"a": 8.466, "b": 4.876, "c": 9.597, "beta": 99.4}, "sites": [["Mg", "2a", 0, -0.003, 0], ["Co", "4c", 0.2066, 0.1588, 0.2614], ["Mn", "4c", 0.0396, 0.6557, 0.2657], ["Mn", "4c", 0.128, 0.1585, 0.7346], ["O", "4c", 0.018, 0.3148, 0.1541], ["O", "4c", 0.0576, 0.9914, 0.3629], ["O", "4c", 0.1084, 0.4914, 0.6371], ["O", "4c", 0.1403, 0.8317, 0.8463], ["O", "4c", 0.1803, 0.8276, 0.1541], ["O", "4c", 0.2248, 0.4923, 0.3629]], "relaxed_in": "r²SCAN+U+rVV10 (U = 2.3 eV on Co and 1.7 eV on Mn)", "starting_structure": "a calculated one from the Alexandria database"}}, "values": {"exfoliation_energy_meV_per_Å2": 22.2, "exfoliation_energy_meV_per_atom": 24, "exfoliation_energy_from_a_better_stacking_meV_per_Å2": 23.8, "layer_band_gap_eV": 2.35, "layer_gap_is_direct": false, "layer_least_direct_gap_within_one_spin_eV": 2.51, "layer_valence_top_at": "a point near k = (0.1, 0.2)", "layer_conduction_bottom_at": "a point 0.9 of the way from Γ to K", "layer_band_gap_hse06_eV": 3.57, "layer_ionisation_energy_eV": 8.73, "layer_electron_affinity_eV": 6.38, "layer_magnetic_order": "ferromagnetic", "layer_net_moment_μB_per_formula_unit": 12.0, "layer_thickness_between_outermost_nuclei_Å": 6.88, "layer_strain_when_freed_percent": {"least": -0.2, "greatest": 0.0}, "layer_spacing_in_the_crystal_Å": 9.47, "shortest_contact_between_layers_Å": 2.95}, "ground_state": {"method": "r²SCAN+U+rVV10", "program": "dft", "energy_above_hull_meV_per_atom": 87, "magnetic_order": "ferromagnetic", "kind_of_order_is_decided_in_this_method": false}, "notes_on_the_results": {"notes": ["By an estimate from runs of rigid layers, the crystal would gain 1.6 meV/Å² by sliding its layers to another stacking.", "Where the edges lie is less sure than the gap, since other valleys may come close.", "In HSE06, by the DFT code, at the same positions and without spin–orbit coupling, the layer's gap is 3.57 eV. If this gap lies between the filled and the empty d levels of Co, HSE06 may overstate it, since in pyrite it sets such levels over 1 eV farther apart than GW does (Zhang and Jiang, 2021, Front. Chem. 9, 747972). The crystal's gap in HSE06 is 3.24 eV.", "The remaining notes are on the crystal's structure and ground state.", "Another structure of this formula, one from the Materials Project in space group P1, lies 10 meV per atom below the crystal.", "The magnetic order is undecided, since the lowest states are too close to rank with confidence.", "The gap depends on the order: in r²SCAN+U+rVV10 and on the same k-points, another state, with opposed spins and no net moment, has a gap that is 0.09 eV wider."]}, "run_times": {"this_property": ["r²SCAN+U+rVV10 single point, 39 runs (19 atoms, spin-polarised): from 13 s to 39 s (both of those: 75 k-points) on 16 vCPUs (AMD EPYC), summing to 19 min.", "r²SCAN+U+rVV10 relaxation in a fixed cell, 4 runs (19 atoms, 25 k-points, spin-polarised, cell with vacuum): from 32 s to 35 s (both of those: 4 steps) on 16 vCPUs (AMD EPYC), summing to 2.2 min.", "r²SCAN+U+rVV10 single point with band energies, 2 runs (19 atoms, 25 k-points, spin-polarised, cell with vacuum): 54 s (bands at 57 k-points) and 55 s (bands at 54 k-points) on 16 vCPUs (AMD EPYC).", "HSE06 single point with band energies, 2 runs (19 atoms, bands at 8 k-points, spin-polarised): 1.7 min (50 k-points) and 2.6 min (25 k-points, cell with vacuum) on 16 vCPUs (AMD EPYC).", "Together these used 7.4 vCPU-hours."]}}